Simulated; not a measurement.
{"formula": "CoSb3", "space_group": "Im-3", "property": "the optical frequencies, with the atoms that move in each", "method": {"name": "lattice dynamics at Γ, starting from the crystal as relaxed in PBE+D3", "program": "our DFT code", "run_in": "PBE+D3", "as_run": ["Our DFT code calculated the vibrations at Γ by perturbation theory in PBE+D3, for the relaxed crystal."], "in_general": "The harmonic frequencies at the zone centre of the primitive cell are calculated in the ground state's own method and magnetic order, for a metal or an insulator. They leave out the longitudinal shift, anharmonicity and the rest of the zone, so they can't show that a crystal is stable. Against 15 or more crystals' measurements, r²SCAN's and HSE06's highest frequency was typically 2 or 3% off, more if soft. Our DFT code gives the force constants, or VASP the forces on displaced atoms, from which our own scripts take them. The scripts impose the crystal's symmetry and the acoustic sum rule, and find the modes."}, "notes": ["Our DFT code calculated the vibrations at Γ by perturbation theory in PBE+D3, for the relaxed crystal."], "structure": {"cell": {"a": 9.002}, "sites": [["Co", "8c", 0.25, 0.25, 0.25], ["Sb", "24g", 0, 0.1591, 0.3336]], "relaxed_in": "PBE+D3", "starting_structure": "a measured one from the Crystallography Open Database"}, "values": {"lowest_optical_vibration_at_Γ_in_cm⁻¹": 78, "highest_vibration_at_Γ_without_the_longitudinal_shift_in_cm⁻¹": 278}, "notes_on_the_results": {"notes": ["Optical vibrations at Γ in cm⁻¹, each with the element that has the largest share of its kinetic energy: 78 (×3, 98% Sb), 81 (×3, 100% Sb), 109 (×3, 100% Sb), 111 (78% Sb), 120 (×3, 89% Sb), 130 (×2, 79% Sb), 135 (×2, 100% Sb), 145 (×3, 96% Sb), 153 (100% Sb), 156 (×3, 100% Sb), 177 (×3, 90% Sb), 181 (100% Sb), 186 (×3, 100% Sb), 188 (×2, 100% Sb), 249 (×3, 86% Co), 255 (78% Co), 259 (×3, 89% Co), 271 (×2, 79% Co), 278 (×3, 84% Co). In a polar crystal these are the transverse frequencies.", "Each element's frequency in cm⁻¹, if one of its atoms moved in every primitive cell, all in step, with the other atoms held, as a root mean square over sites and directions: Co 246 and Sb 146. The root mean square of all the frequencies at Γ, with the three acoustic ones as zero, is 176 cm⁻¹."]}, "run_times": {"this_calculation": ["Our DFT code, PBE+D3 DFPT Γ-point phonons with their ground state (16 atoms, 5×5×5 k-mesh): 1.8 min on 16 vCPUs (AMD EPYC)."]}}